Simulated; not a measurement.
{"formula": "CaSc3", "space_group": "P-6m2", "property": "electric field gradients and quadrupole couplings", "method": {"name": "r²SCAN", "program": "dft", "known_error": "In our tests on 74 crystals, none a known magnet or with a U, 83 quadrupole couplings lay typically 10% from the measured ones, but small ones can be far off, and in four salts with nearly degenerate d orbitals Fe's Mössbauer splittings were mostly 1.6 to 3 times too large."}, "notes": ["The gradients are for atoms at rest. Vzz is the tensor's principal value of largest size. A coupling is the size of eQVzz/h, for the isotope's tabulated quadrupole moment Q (Stone, IAEA, INDC(NDS)-0833, 2021). A site's number counts its element's sites in the structure's order.", "The gradients are those of the magnetic state, whose order, uneven filling of the orbitals or slight distortion can give a site a gradient or an asymmetry that the structure's symmetry forbids. Where it makes a site's atoms differ, the largest is given. An NQR line leaves out the hyperfine field of that order, which would split it.", "The remaining notes are on the crystal's structure and ground state.", "r²SCAN can give a metal moments that are too large, or that the real one lacks, and can choose the wrong order."], "caution": "Some of these results are doubtful; see the notes after them.", "structure": {"cell": {"a": 3.396, "c": 11.216}, "sites": [["Ca", "1a", 0, 0, 0], ["Sc", "1b", 0, 0, 0.5], ["Sc", "2h", "1/3", "2/3", 0.272]], "relaxed_in": "r²SCAN", "starting_structure": "a calculated one from the Alexandria database"}, "values": {"sites": {"Ca": {"Vzz_1e21_V_per_m2": -4.96, "asymmetry": 0.0, "isotope": "43Ca", "quadrupole_coupling_size_MHz": 4.89, "highest_NQR_line_MHz": 1.05}, "Sc1": {"Vzz_1e21_V_per_m2": 1.53, "asymmetry": 0.0, "Vzz_axis": "along c", "isotope": "45Sc", "quadrupole_coupling_size_MHz": 8.13, "highest_NQR_line_MHz": 1.74}, "Sc2": {"Vzz_1e21_V_per_m2": -0.28, "asymmetry": 0.0, "Vzz_axis": "along c", "isotope": "45Sc", "quadrupole_coupling_size_MHz": 1.5, "highest_NQR_line_MHz": 0.322}}}, "ground_state": {"method": "r²SCAN", "program": "dft", "energy_above_hull_meV_per_atom": 121, "magnetic_order": "antiferromagnetic"}, "notes_on_the_results": {"notes": ["At Ca, a coarser mesh of k-points may change the gradient by up to a quarter, or by 0.04 × 10²¹ V/m² where it is small."]}, "run_times": {"this_property": ["r²SCAN single point with electric field gradients, 2 runs (4 atoms, spin-polarised): 87 s (4,608 k-points) and 4.3 min (10,890 k-points) on 16 vCPUs (Intel Xeon)."]}}